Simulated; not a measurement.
{"formula": "Th(SeO3)2", "space_group": "P2_1/c", "property": "band gap under pressure", "method": {"name": "r²SCAN, from cells of slightly less and more volume with the shape and atoms relaxed, at 0 K", "program": "dft", "known_error": "In our tests of r²SCAN on nine mostly stiff crystals without moments, the gap's dE/d ln V was on average 1.0 eV from the measured one and its dE/dP 7 meV per GPa, though a soft crystal's error per GPa can be many times that."}, "notes": ["The slopes leave out spin–orbit coupling, which can change them.", "The remaining notes are on the crystal's structure and ground state.", "The gap in r²SCAN is typically 20 to 30% too narrow, by our tests."], "caution": "Some of these results are doubtful; see the notes after them.", "structure": {"cell": {"a": 7.206, "b": 10.872, "c": 8.734, "beta": 125.11}, "sites": [["Th", "4e", 0.245, 0.0983, 0.4843], ["Se", "4e", 0.1946, 0.7145, 0.9321], ["Se", "4e", 0.2884, 0.0673, 0.0663], ["O", "4e", 0.0122, 0.6022, 0.916], ["O", "4e", 0.06, 0.7425, 0.208], ["O", "4e", 0.1666, 0.0903, 0.1841], ["O", "4e", 0.3827, 0.6056, 0.9545], ["O", "4e", 0.4083, 0.2085, 0.0987], ["O", "4e", 0.4766, 0.0194, 0.7863]], "relaxed_in": "r²SCAN", "starting_structure": "a calculated one from the Materials Project"}, "values": {"gap_slope_with_pressure_meV_per_GPa": null, "gap_slope_with_log_volume_eV": null, "least_direct_gap_slope_with_log_volume_eV": null, "hydrostatic_bulk_modulus_GPa": 36.2}, "ground_state": {"method": "r²SCAN", "program": "dft", "energy_above_hull_meV_per_atom": 0, "band_gap_eV": 4.54, "band_gap_with_spin_orbit_eV": 4.51, "magnetic_order": "none"}, "notes_on_the_results": {"notes": ["With 2% less and more volume (steps of 0.02 in ln V), and the shape and atoms relaxed, the pressure changes by +0.79 and −0.65 GPa, which is a bulk modulus of 36.2 GPa. Each 1% of volume changes a by 0.12%, b by 0.17% and c by 0.65%, and the angles too.", "The r²SCAN gap changes by −17 meV when squeezed and by +27 meV when stretched. Those make no single slope. The squeezed side alone gives a dE/d ln V of 0.84 eV and the stretched side 1.33, and neither counts as a result.", "The least direct gap changes by −11 meV when squeezed and by +20 meV when stretched. Those make no single slope. The squeezed side alone gives a dE/d ln V of 0.57 eV and the stretched side 0.98, and neither counts as a result."]}, "run_times": {"this_property": ["r²SCAN relaxation in a fixed cell, 9 runs (36 atoms, 90 k-points): from 29 s (3 steps) to 1.8 min (7 steps) on 16 vCPUs (AMD EPYC), summing to 8.6 min.", "r²SCAN single point with band energies, 3 runs (36 atoms, 20 k-points): from 12 s (bands at 29 k-points) to 16 s (bands at 17 k-points) on 16 vCPUs, summing to 40 s.", "Together these used 2.5 vCPU-hours."]}}